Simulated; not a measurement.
{"series": "Permittivity and gap: Ruddlesden–Popper Sr₅Ti₄O₁₃ with n times 1 La for Sr and 1 Sc for Ti, in the lowest arrangement found, stress-free", "what_changes": "the share", "about": "These values are gathered from the members' own records, and the series may have further members that aren't given here. A pair of members is compared in the methods that have both. The methods disagree on it if two put it in opposite orders, each by more than any stated margin, and it's otherwise too close to tell if one is within that margin. Signs are counted likewise. A percentage is null where the mean size is within the margin. Agreement between methods doesn't show that they're right.", "quantities": [{"quantity": "1000 over the mean static permittivity", "methods_and_checks": [{"for": ["n = 0"], "about": "DFT in VASP at 0 K, in small ordered cells, from structures that the learned potential PET-MAD proposed. Each functional has its own relaxations. A ferroelectric cell's permittivity is that of one frozen domain. So a dopant or strain that makes it more polar can lower it here, and yet raise it at room temperature, by bringing the Curie point nearer. No such permittivity has a check against measurements. Of the checks against measurements that bear on such cells, r²SCAN+rVV10 passed 2 and missed 2, as the members' records say."}, {"for": ["n = 1 in 2 formula units, Sr₉LaTi₇ScO₂₆", "n = 2 in 2 formula units, Sr₈La₂Ti₆Sc₂O₂₆"], "about": "DFT in VASP at 0 K, in small ordered cells, from structures that the learned potential PET-MAD proposed. Each functional has its own relaxations. A ferroelectric cell's permittivity is that of one frozen domain. So a dopant or strain that makes it more polar can lower it here, and yet raise it at room temperature, by bringing the Curie point nearer. No such permittivity has a check against measurements. Of the checks against measurements that bear on such cells, r²SCAN+rVV10 passed 2 and missed 3, as the members' records say. It missed the check of changes with doping and alloying. A doped cell is one arrangement in one shape of cell, either of which can decide the sign of a change."}]}, {"quantity": "the permittivity between fields of ±1 MV/cm along the most polarisable axis", "methods_and_checks": [{"for": ["n = 0"], "about": "DFT in VASP at 0 K, in small ordered cells, from structures that the learned potential PET-MAD proposed. Each functional has its own relaxations. Of the checks against measurements that bear on such cells, r²SCAN+rVV10 passed none and missed 1, as the members' records say."}, {"for": ["n = 1 in 2 formula units, Sr₉LaTi₇ScO₂₆", "n = 2 in 2 formula units, Sr₈La₂Ti₆Sc₂O₂₆"], "about": "DFT in VASP at 0 K, in small ordered cells, from structures that the learned potential PET-MAD proposed. Each functional has its own relaxations. Of the checks against measurements that bear on such cells, r²SCAN+rVV10 passed none and missed 1, as the members' records say. A doped cell is one arrangement in one shape of cell, either of which can decide the sign of a change."}], "agreement": {"margin": 4.5, "all methods": {"on_each_pair's_order": {"agree": 3, "disagree": 0}}, "LDA against r²SCAN+rVV10": {"on_each_pair's_order": {"agree": 3, "disagree": 0}, "mean_difference": -15.9, "mean_absolute_difference_as_percent_of_the_mean_size": 11.7}}}, {"quantity": "the gap, in eV", "methods_and_checks": [{"for": ["n = 0"], "about": "DFT in VASP at 0 K, in small ordered cells, from structures that the learned potential PET-MAD proposed. Each functional has its own relaxations, but for the hybrids and any G₀W₀, which are on the r²SCAN+rVV10 structures. Of the checks against measurements that bear on such cells, HSE06 passed 1 and missed none, as the members' records say."}, {"for": ["n = 1 in 2 formula units, Sr₉LaTi₇ScO₂₆", "n = 2 in 2 formula units, Sr₈La₂Ti₆Sc₂O₂₆"], "about": "DFT in VASP at 0 K, in small ordered cells, from structures that the learned potential PET-MAD proposed. Each functional has its own relaxations, but for the hybrids and any G₀W₀, which are on the r²SCAN+rVV10 structures. Of the checks against measurements that bear on such cells, HSE06 passed 1 and missed none, as the members' records say. A doped cell is one arrangement in one shape of cell, either of which can decide the sign of a change."}], "agreement": {"margin": 0.02, "all methods": {"on_each_pair's_order": {"agree": 2, "disagree": 0, "too_close_to_tell": 1}}, "LDA against r²SCAN+rVV10": {"on_each_pair's_order": {"agree": 2, "disagree": 0, "too_close_to_tell": 1}, "mean_difference": -0.45, "mean_absolute_difference_as_percent_of_the_mean_size": 19.4}, "HSE06 against r²SCAN+rVV10": {"on_each_pair's_order": {"agree": 3, "disagree": 0}, "mean_difference": 1.14, "mean_absolute_difference_as_percent_of_the_mean_size": 49.1}, "dielectric-dependent hybrid against r²SCAN+rVV10": {"on_each_pair's_order": {"agree": 3, "disagree": 0}, "mean_difference": 1.2, "mean_absolute_difference_as_percent_of_the_mean_size": 51.8}}}]}